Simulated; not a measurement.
{"formula": "Rb2Ba3Br8", "space_group": "C2/m", "property": "band gap", "method": {"name": "HSE06, without phonons or spin–orbit coupling, but for the values that name the coupling", "program": "dft"}, "notes": ["HSE06's band edges were sought on its k-mesh, at points where the ground state's bands lie at or near their edges, and where its own levels pointed to a narrower gap. So a place that symmetry doesn't fix is usually taken from those bands, and is only rough.", "Coordinates of k are in the reciprocal axes of the conventional cell."], "structure": {"cell": {"a": 16.501, "b": 9.672, "c": 8.102, "beta": 111.22}, "sites": [["Rb", "4i", 0.2743, 0, 0.8493], ["Ba", "2a", 0, 0, 0], ["Ba", "4h", 0, 0.2608, 0.5], ["Br", "4i", 0.1081, 0, 0.4227], ["Br", "4i", 0.3841, 0, 0.5642], ["Br", "8j", 0.1188, 0.2226, 0.9067]], "relaxed_in": "r²SCAN+rVV10", "starting_structure": "a calculated one from the Alexandria database"}, "values": {"band_gap_eV": 5.67, "gap_type": "indirect, but nearly direct", "valence_top_at": "near k = (0.26, 0.02, −0.38)", "conduction_bottom_at": "Γ", "least_direct_gap_eV": 5.7, "least_direct_gap_at": "Γ", "band_gap_with_spin_orbit_eV": 5.59}, "ground_state": {"method": "r²SCAN+rVV10", "program": "dft", "energy_above_hull_meV_per_atom": 114, "band_gap_eV": 5.02, "magnetic_order": "none"}, "notes_on_the_results": {"notes": ["At their nearest, the two edges' k-points lie 0.29 Å⁻¹ apart.", "The gap with spin–orbit coupling is HSE06's, less the 0.08 eV that the coupling takes from the gap in r²SCAN on this structure."], "on_the_method": {"known_error": "In our tests on ten ionic halides to which it gave 4 to 6 eV, HSE06 was 1.1 to 2.6 eV narrower than the measured band gap."}}, "run_times": {"this_property": ["HSE06 single point with band energies (13 atoms, 8 k-points, bands at 4 k-points): 14 s on 16 vCPUs (Intel Xeon).", "r²SCAN single point (13 atoms, 24 k-points): 10 s on 4 vCPUs (Intel Xeon).", "r²SCAN single point (13 atoms, 72 k-points): 10 s on 16 vCPUs (Intel Xeon).", "r²SCAN single point with band energies, 3 runs (13 atoms, 24 k-points): from 9 s (bands at 34 k-points) to 15 s (bands at 69 k-points) on 16 vCPUs, summing to 34 s.", "r²SCAN+SOC single point with band energies (13 atoms, 24 k-points, with a search for the band edges over many further k-points): 25 s on 16 vCPUs (Intel Xeon).", "Together these used 23 vCPU-minutes.", "Of these, the runs added for a study of the band edges with spin–orbit coupling (methods run: r²SCAN, r²SCAN+SOC) used 19 vCPU-minutes.", "A calculation may also rest on runs that weren't added for it."]}}